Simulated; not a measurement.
{"formula": "CaHf(SO4)3", "space_group": "R3c", "property": "lattice thermal conductivity", "of": {"temperature_K": 600}, "method": {"name": "the phonons' Boltzmann equation with three-phonon, four-phonon and isotope scattering, and wave-like tunnelling between branches, on forces from r²SCAN", "program": "The DFT code, phono3py 4.13 and FourPhonon 1.3, with our own scripts for the force constants", "known_error": "In our tests near 300 K, some in PBEsol, crystals that were too anharmonic for this method or had imaginary modes came out at 0.3 to 4 times the measured value."}, "notes": ["The crystal is taken as perfectly ordered, and any mixing of its elements on one kind of site, as in a solid solution, would usually lower the conductivity, and greatly if their masses differ widely.", "An element's sites are numbered in the order in which the structure lists them.", "Wavevectors q are in the reciprocal axes of the conventional cell.", "The values leave out spin–orbit coupling.", "The remaining notes are on the crystal's structure and ground state.", "The gap in r²SCAN is typically 20 to 30% too narrow, by our tests."], "caution": "Some of these results are doubtful; see the notes after them.", "values": {"conductivity_W_per_m_K": null}, "structure": {"cell": {"a": 8.948, "c": 23.542}, "sites": [["Ca", "6a", 0, 0, -0.0015], ["Hf", "6a", 0, 0, 0.2103], ["S", "18b", 0.0702, 0.3718, 0.2763], ["O", "18b", 0.0279, 0.207, 0.5617], ["O", "18b", 0.0786, 0.2126, 0.2616], ["O", "18b", 0.0914, 0.4363, 0.6277], ["O", "18b", 0.194, 0.452, 0.3253]], "relaxed_in": "r²SCAN", "starting_structure": "a calculated one from the Materials Project"}, "ground_state": {"method": "r²SCAN", "program": "dft", "energy_above_hull_meV_per_atom": 0, "magnetic_order": "none"}, "notes_on_the_results": {"notes": ["The conductivity isn't settled, since at 600 K the calculated widths of its phonons are on average 46.8% of their frequencies, counting none as over 100%, and we trust this perturbation theory only up to 8%. Without four-phonon scattering, whose calculated rates are unsure once they are so high, the mean width would be 12.7%. The fitted force constants give no imaginary phonon.", "The solution itself came to 1.58 W/(m K), as a mean over directions. That and the figures below may be far off, and count as no values. In our tests, crystals that were too anharmonic mostly came out at 0.4 to 0.9 times their measured conductivities, but CuI at 4 times. The force constants were fitted to the forces in 48 randomly displaced supercells, with Born charges found by perturbation theory with r²SCAN.", "By direction, the solution came to 1.58 W/(m K) in the plane of a and b, and 1.59 along c.", "The heat capacity is 2.20 MJ/(m³ K). In displacements as large as classical thermal motion's, the cubic forces are 19% of the harmonic ones. The strongest bonds set that figure, which says little of a loosely held atom. Over all the modes, most of which carry little heat, the phonons' widths are on average 46.8% of their frequencies, and would be 12.7% without four-phonon scattering. Four-phonon collisions make 66% of the scattering of those that carry the heat.", "Half of the heat is carried by phonons below 196 cm⁻¹, and nine tenths below 1050, in a spectrum that reaches 1352 and whose widest gap runs from 661 to 951. Half is carried by free paths of over 0.10 nm, in modes that hold 8.3% of the heat capacity. Half is carried by phonons that are faster than 1.3 km/s, and half by those that live longer than 0.11 ps. These medians follow whichever modes still carry the heat, so more scattering can raise them.", "By frequency, in steps of 200 cm⁻¹ from zero, the shares of the heat are 53, 20, 12, 4, 0 and 9%, with 3% above 1200. By branch, counted from the lowest at each wavevector, the first 6 carry 13, 3, 1, 1, 0 and 0%, and the other 96 together 81%.", "These are the 8 modes with the largest shares of the heat on this mesh of 225 wavevectors, each with its number of equivalent wavevectors, its frequency, speed and lifetime, and their joint share: branch 1 at q = (0, 1/5, 1/3), ×6, 16 cm⁻¹, 3.9 km/s, 0.17 ps, 4.5%; branch 1 at q = (1/5, 0, 1/3), ×6, 27 cm⁻¹, 5.3 km/s, 0.06 ps, 3.0%; branch 1 at q = (1/5, 0, 0), ×6, 24 cm⁻¹, 3.3 km/s, 0.06 ps, 1.4%; branch 36 at q = (2/5, 1/5, 1/3), ×12, 195 cm⁻¹, 1.9 km/s, 0.17 ps, 1.3%; branch 34 at q = (1/5, 1/5, 2/3), ×12, 183 cm⁻¹, 1.9 km/s, 0.17 ps, 1.3%; branch 36 at q = (0, 1/5, 4/3), ×6, 192 cm⁻¹, 2.8 km/s, 0.12 ps, 1.0%; branch 36 at q = (1/5, 0, 4/3), ×6, 196 cm⁻¹, 2.3 km/s, 0.18 ps, 1.0%; branch 35 at q = (1/5, 2/5, 1/3), ×12, 196 cm⁻¹, 1.7 km/s, 0.14 ps, 0.9%. The modes nearest Γ also stand for the longer waves that the mesh misses, so their shares, and those of the lowest frequencies, depend on the mesh. The four-phonon rates are sampled at random, so the lifetime and share of a mode that is scattered mostly that way can be far off.", "It would be 10% higher without four-phonon scattering, the same with one isotope of each element, and the same by relaxation times. Tunnelling between modes gives 99% of it, or 1.6 W/(m K), which is left out of the shares of the heat above. In grains of 100 nm, whose walls scatter every phonon, it is 1.58 W/(m K), or 100% as much. That includes 1.6 W/(m K) of tunnelling, which was calculated again with the walls' scattering added to the modes' widths. Of the heat in those grains, tunnelling aside, half is carried below 196 cm⁻¹ and nine tenths below 1050, and the lowest three branches carry 17%. Tunnelling isn't calculated again for the mean values without four-phonon scattering and with one isotope of each element, but is held at 1.6 W/(m K).", "By the fitted force constants, the lowest optical mode at Γ is 45 cm⁻¹, with 94% of its kinetic energy on O (33% on O1 and 23% on O4); and the lowest mode of the waves that double the cell, at q = (1/2, 0, 1/2), is 16 cm⁻¹, with 77% of its kinetic energy on O (23% on O1 and 21% on O3) and 14% on S. Under 40 cm⁻¹ the fit can be off by tens of cm⁻¹, and can hide a weak instability. A mode can be low because its atoms are heavy, so these shares needn't show which atom is held most loosely.", "At 600 K its phonons are strongly damped. Heat then also shifts their frequencies, which is left out, and can change the value by a third or more. The widths and the four-phonon share may be too high, and the conductivity too low, since the crystal has stiff bonds, with phonons up to 1352 cm⁻¹, and where such bonds swing, as in a molecular ion, this method can overstate four-phonon scattering.", "A separate calculation of its harmonic spectrum, by frozen waves, found no imaginary mode at its own wavevectors."]}, "run_times": {"this_property": ["Drawing of randomly displaced supercells: 3 s on 4 vCPUs (AMD EPYC).", "r²SCAN single point, 52 runs: from 8 s (102 atoms, 2 k-points) to 53 s (170 atoms, 2 k-points) on 16 vCPUs (AMD EPYC), summing to 19 min.", "r²SCAN DFPT permittivity and Born charges with their ground state (34 atoms, 16 k-points, further k-points of its own for the field's response): 24 s on 16 vCPUs (AMD EPYC).", "phono3py and FourPhonon, phonon Boltzmann transport with three-phonon scattering and randomly sampled four-phonon processes, after a fit of force constants to given forces (34 atoms, 225 three-phonon q-points): 8.8 min on 16 vCPUs (AMD EPYC).", "Together these used 7.5 vCPU-hours."]}}